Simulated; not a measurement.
{"formula": "La8Co2C", "space_group": "C2/m", "property": "Bader charges", "method": {"name": "r²SCAN, with Bader's analysis of the density", "program": "our DFT code", "known_error": "In our tests on over 100 crystals, our DFT code's and VASP's mean charges of an element differed by 0.01 e in the median, and by about 0.3 e at most, in perchlorates, where our DFT code's match a calculation with all the electrons."}, "notes": ["Sites are numbered by element in the order of the structure's list, and are given only where an element's atoms differ by 0.05 e or more.", "A Bader charge is not an oxidation state: in a salt it's usually smaller, and in an alloy it also counts how the atoms share the space.", "Our own script averages the atoms' charges, and gives any maximum of the density on a bond between two like atoms of a non-metal or metalloid to those atoms.", "Electrons between the atoms, as in an electride, count as an atom's unless the density has a maximum there.", "The remaining notes are on the crystal's structure and ground state.", "r²SCAN puts the magnetic metals Cr, Fe and Co too low in energy beside many of their compounds, so one that has been made can seem unstable, most of all where that element is among its competing phases."], "caution": "The crystal's structure or ground state is in some doubt; see the notes after the results.", "structure": {"cell": {"a": 19.688, "b": 3.765, "c": 8.937, "beta": 91.37}, "sites": [["La", "4i", 0.1041, 0, 0.5414], ["La", "4i", 0.1333, 0, 0.9528], ["La", "4i", 0.2698, 0, 0.6744], ["La", "4i", 0.4834, 0, 0.8021], ["Co", "4i", 0.3435, 0, 0.2932], ["C", "2a", 0, 0, 0]], "relaxed_in": "r²SCAN", "starting_structure": "a calculated one from the Alexandria database"}, "values": {"mean_charges_e": {"La": 0.64, "Co": -1.59, "C": -1.98}, "charges_of_unlike_sites_e": {"La1": 0.23, "La2": 0.84, "La3": 0.56, "La4": 0.96}, "mean_basin_volumes_Å3": {"La": 32.7, "Co": 25.6, "C": 18.3}}, "ground_state": {"method": "r²SCAN", "program": "our DFT code", "energy_above_hull_meV_per_atom": 77, "magnetic_order": "ferrimagnetic", "kind_of_order_is_decided_in_this_method": false}, "notes_on_the_results": {"notes": ["The remaining notes are on the crystal's structure and ground state.", "The magnetic order is undecided, since a rougher run with opposed spins, which are slight within the atomic spheres, ended near or below parallel spins and wasn't followed up. DFT often gives a metal weak moments that the real one lacks, so this one's may not be real."]}, "run_times": {"this_property": ["Our DFT code, r²SCAN single point with Bader charges, 2 runs (11 atoms, 270 k-points, spin-polarised): 1.8 to 3.5 min each on 16 vCPUs (AMD EPYC)."]}}